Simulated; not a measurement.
{"step": "CCHCHCHCHO* + O* → CCHCHCHCO* + OH*", "face": "Rh(211)", "about": "Part of a network of reactions for the thermal atomic layer deposition of Rh on itself. The slab was cut from the crystal at rev-vdW-DF2's lattice (a = 3.811 Å), and is 8.4 Å thick, with its lowest 50% of atoms held. It has (111) terraces three atoms wide, between (100) steps. In rev-vdW-DF2's tests of this slab with Cl, CO and an adatom, a finer k-mesh than the energies' moved an energy of adsorption by up to 0.02 eV (1.3%), a wider cell (where the site was the same) by 0.006 eV (0.4%), and more held layers by 0.03 eV (1.7%), where the percentages are of those energies' mean size. The clean slab has no moment in rev-vdW-DF2, but r²SCAN+rVV10 has a magnetic state that is 2 meV an atom lower, which isn't used.", "method": "Plane-wave PAW DFT in our DFT code. rev-vdW-DF2 made the structures and vibrations, from starts that learned potentials proposed, and r²SCAN+rVV10, optB88-vdW and RPBE are single points on those structures. optB88-vdW is close kin to rev-vdW-DF2, so their agreement shows little, and RPBE has no dispersion, so it binds large fragments too weakly. A star marks what is adsorbed. Each fragment is alone in its cell on a clean face, where a film that grows is crowded and rough. Energies are electronic, with no zero-point energy unless they say so. The slab is Rh72, with its lowest 36 atoms held, in a cell of 1.07 nm² by 25 Å, with a dipole correction. Its k-mesh is 2×2 shifted for structures and 3×3 for energies, which are extrapolated from a Gaussian smearing of 0.2 eV. Each energy had a search for lower electronic states. rev-vdW-DF2's also tested for a magnet, and the other methods have spin only where it found one. Wavenumbers are with the slab held still, so by the reduced mass the stretch of a bond to one of its atoms is too low, by up to about half where that atom is much the lighter. Reactants and products are each at their lowest found, and apart, from runs that aren't among those timed here. Atoms count as bonded within 1.22 times the sum of their covalent radii plus 0.1 Å, and hollows of different stacking aren't told apart.", "search": "The learned potential PET-MAD began 18 scans and 40 guesses with the bonds half made, and refined the lowest, which it also tried at 24 other places. Another learned potential climbed from 32 copies of the lowest tops. DFT tried 4 of the lowest paths, and a lower one may exist. Moves between sites and conformers are taken to be faster than the step. One calculator jumped between all these structures, which is the likely cause of any warning on its trajectory's energy.", "known_errors": ["Against 15 barriers of small molecules on Ru, Rh, Ir and NiAl, derived from measurements (three are those of functionals that match molecular beams, one of them RPBE), the mean absolute error was 0.41 eV (46% of the mean size) in rev-vdW-DF2, 0.50 (55%) in r²SCAN+rVV10, 0.35 (39%) in optB88-vdW and 0.16 (18%) in RPBE. On average rev-vdW-DF2 put the 7 from the gas 0.56 eV (77%) too low, the 5 splittings on the surface 0.29 eV (31%) too low and the 3 recombinations 0.28 eV (22%) too high. In rev-vdW-DF2, 29 differences between them of over 0.2 eV (0.87 on average) were 58% off, and 86% had the right sign. So rev-vdW-DF2 missed our pass mark (0.2 eV and 25%, with differences under 50% off and 85% right in sign). RPBE met it. Trends between faces are barely tested. No measured case had a halogen, a precursor or a large ligand, or was on Mo or a silicide.", "A random 162 steps were searched again on PET-MAD alone, about three times as hard and from another seed. In rev-vdW-DF2 its top was over 0.1 eV lower (about 14% of a typical barrier) in 24, and that much higher in 11. Only 10 of the lower ones were converged saddles that lead to the products, and those were at most 0.5 eV lower.", "As a test of the program alone, VASP made r²SCAN+rVV10 single points on the same structures for 1099 steps of smaller fragments without spin. Its barriers differed from our DFT code's by a mean 0.004 eV (0.6% of their mean size), and by at most 0.03."], "outcome": "The top is a saddle that was converged on DFT's forces, with a negative curvature along its mode. DFT relaxations from its two sides gave the structures before and after it. Those could stop at 0.05 eV/Å, so either may be a shelf and no true minimum.", "top_above_the_reactants_eV": {"rev-vdW-DF2": 1.5, "r²SCAN+rVV10": 1.63, "optB88-vdW": 1.54, "RPBE": 1.6, "range": "0.13 eV, 8% of their mean size (0.13 eV without RPBE)"}, "reaction_energy_eV": {"rev-vdW-DF2": -0.4, "r²SCAN+rVV10": -0.44, "optB88-vdW": -0.41, "RPBE": -0.41, "range": "0.04 eV, 10% of their mean size (0.04 eV without RPBE)", "signs": "agree"}, "rates": {"about": "By transition-state theory, at kT/h over the highest in free energy of the top and the two sides, with no tunnelling, diffusion or count of equivalent paths. Where two fragments meet, a constant is per site, and is to be multiplied by both coverages. The adsorbate's atoms vibrate harmonically on a rigid slab, with imaginary modes and those under 50 cm⁻¹ raised to that, which understates the entropy of what is loosely bound.", "°C": [200, 300, 400], "forward": {"rev-vdW-DF2_zero_point_change_to_the_top_eV": -0.17, "rev-vdW-DF2_prefactor_over_the_top_at_300_°C_per_s": "6.3e+12", "log10_rate_constant_per_s": {"rev-vdW-DF2": [-1.4, 1.1, 2.9], "r²SCAN+rVV10": [-2.8, 0.0, 1.9], "optB88-vdW": [-1.8, 0.8, 2.6], "RPBE": [-2.4, 0.3, 2.2], "range": [1.4, 1.1, 1.0], "range_without_RPBE": [1.4, 1.1, 1.0]}}, "backward": {"rev-vdW-DF2_zero_point_change_to_the_top_eV": -0.16, "rev-vdW-DF2_prefactor_over_the_top_at_300_°C_per_s": "4.6e+12", "log10_rate_constant_per_s": {"rev-vdW-DF2": [-6.0, -2.7, -0.4], "r²SCAN+rVV10": [-7.8, -4.2, -1.6], "optB88-vdW": [-6.5, -3.1, -0.7], "RPBE": [-7.1, -3.6, -1.2], "range": [1.8, 1.5, 1.2], "range_without_RPBE": [1.8, 1.5, 1.2]}}}, "in_rev-vdW-DF2": {"apart": {"CCHCHCHCHO*": "C to 4 Rh; C to 1 Rh (×4); O to 2 Rh", "O*": "O to 2 Rh", "CCHCHCHCO*": "C to 3 Rh; C to 1 Rh (×3); C to 2 Rh; O to 1 Rh", "OH*": "O to 2 Rh"}, "along_the_path": {"before": {"eV_against_the_top_on_the_structures_mesh": -0.88, "parting_C8–H9_Å": 1.1, "forming_H9–O11_Å": 2.28, "bonded": "C to 4 Rh; C to 1 Rh (×4); O to 1 Rh; O to 2 Rh"}, "top": {"eV_against_the_top_on_the_structures_mesh": 0.0, "parting_C8–H9_Å": 1.41, "forming_H9–O11_Å": 1.19, "bonded": "C to 4 Rh; C to 1 Rh (×4); O to 1 Rh; O to 2 Rh"}, "after": {"eV_against_the_top_on_the_structures_mesh": -0.93, "parting_C8–H9_Å": 2.59, "forming_H9–O11_Å": 0.98, "bonded": "C to 4 Rh; C to 1 Rh (×4); O to 2 Rh"}}, "at_the_top": {"bonds_to_the_slab_Å": {"C1–Rh(s)": [2.08, 2.13, 2.13, 2.16], "C2–Rh(s)": [2.25], "C4–Rh(s)": [2.24], "C6–Rh(s)": [2.19], "C8–Rh(s)": [2.12], "O10–Rh(s)": [2.14], "O11–Rh(s)": [1.99, 2.02]}, "own_bonds_Å": {"C1–C2": 1.46, "C2–C4": 1.43, "C4–C6": 1.47, "C6–C8": 1.43, "C8–O10": 1.28, "H9–O11": 1.19}, "bader_charge_e": -1.29, "bader_charges_e": {"C1": -0.39, "C2": -0.06, "C4": -0.06, "C6": -0.08, "C8": 0.53, "O10": -1.0, "O11": -0.83}, "work_function_eV": {"clean": 5.15, "with_it": 5.07}, "d_band_centre_of_the_bonded_atoms_when_clean_eV": -1.75, "largest_move_of_a_slab_atom_Å": 0.27, "wavenumbers_cm-1": "1411i 143 169 232 280 293 298 315 351 354 390 434 443 482 529 558 662 783 806 880 969 1046 1082 1160 1182 1212 1241 1318 1374 1405 2844 3023 3049", "structure_Å": "C1 0.00 0.00 0.18; C2 0.81 0.80 1.09; H3 1.60 0.28 1.65; C4 0.52 2.15 1.45; H5 1.15 2.63 2.21; C6 -0.80 2.74 1.20; H7 -1.66 2.05 1.14; C8 -1.07 4.13 1.35; H9 0.07 4.88 1.72; O10 -2.21 4.74 1.37; O11 1.00 5.59 1.53; Rh(s) 1.39 -0.38 -1.39; Rh(s) -0.69 1.28 -1.41; Rh(s) -2.08 -0.41 0.03; Rh(s) -0.02 -2.08 0.02; Rh(s) 1.70 2.17 -0.46; Rh(s) -0.40 3.85 -0.64; Rh(s) -2.46 5.54 -0.60; Rh(s) 0.06 6.55 0.03; Rh(s) 2.08 4.77 0.07"}}, "run_times": ["a search for a fragment's poses with the learned potential PET-MAD (82 atoms): 796 s on 16 vCPUs (Intel Xeon).", "a search for a step's saddles with the learned potential PET-MAD (83 atoms): 1,870 s on 16 vCPUs (AMD EPYC).", "rev-vdW-DF2 search for a saddle and its ends in our DFT code, with the learned potential PET-MAD choosing the steps, 2 runs (83 atoms): 446 to 808 s each on 16 vCPUs (AMD EPYC).", "rev-vdW-DF2 relaxation of a slab in our DFT code (72 atoms): 34 s on 16 vCPUs (AMD EPYC).", "rev-vdW-DF2 single point on a slab in our DFT code, with a search for lower electronic states, 3 runs (72 to 83 atoms): 25 to 420 s each on 16 vCPUs (AMD EPYC).", "r²SCAN+rVV10 single point on a slab in our DFT code, with a search for lower electronic states, 2 runs (72 to 83 atoms): 122 to 179 s each on 16 vCPUs (AMD EPYC).", "optB88-vdW single point on a slab in our DFT code, with a search for lower electronic states, 2 runs (72 to 83 atoms): 38 to 58 s each on 16 vCPUs (AMD EPYC).", "RPBE single point on a slab in our DFT code, with a search for lower electronic states, 2 runs (72 to 83 atoms): 29 to 44 s each on 16 vCPUs (AMD EPYC).", "searches for saddles and their ends with a learned potential, and not DFT (83 atoms): 7 s on one shared H100.", "rev-vdW-DF2 force constants of an adsorbate by finite differences in our DFT code, 2 runs (83 atoms): 506 to 637 s each on 16 vCPUs (AMD EPYC)."]}